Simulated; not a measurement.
{"formula": "NH4CdCl3", "space_group": "Pnma", "property": "spin–orbit splittings at the band edges", "method": {"name": "r²SCAN with spin–orbit coupling", "program": "dft", "known_error": "In our tests on 11 semiconductors with no atom heavier than tellurium, r²SCAN's split-off energies were typically 5% under the measured ones (in Carrier and Wei, arXiv:cond-mat/0403409), while its gaps are usually too narrow, and its spin splittings have had only one test against measurement (Sakano et al., arXiv:1205.3005)."}, "notes": ["The bands, and so the gap, were made self-consistent with spin–orbit coupling, with no atom moved.", "The crystal has an inversion, which with time reversal keeps every level twofold, so no band's spins are split.", "Coordinates of k are in the reciprocal axes of the conventional cell.", "The remaining notes are on the crystal's structure and ground state.", "The gap in r²SCAN+rVV10 is typically 20 to 30% too narrow, by our tests."], "structure": {"cell": {"a": 9.013, "b": 3.988, "c": 14.549}, "sites": [["N", "4c", 0.059, 0.25, 0.1762], ["H", "4c", 0.0282, 0.25, 0.1084], ["H", "4c", 0.4653, 0.25, 0.2841], ["H", "8d", 0.1227, 0.0445, 0.1923], ["Cd", "4c", 0.3347, 0.25, 0.9421], ["Cl", "4c", 0.2209, 0.25, 0.7826], ["Cl", "4c", 0.3309, 0.25, 0.5034], ["Cl", "4c", 0.4752, 0.25, 0.102]], "relaxed_in": "r²SCAN+rVV10", "starting_structure": "a calculated one from the Materials Project"}, "values": {"r²SCAN_gap_without_the_coupling_eV": 4.35, "r²SCAN_gap_with_the_coupling_eV": 4.33, "valence_top_at": "near k = (0, 0.21, 0.5)", "conduction_bottom_at": "Γ", "valence_spin_splitting_meV": 0, "valence_spin_splitting_coefficient_α_eV_Å": 0, "conduction_spin_splitting_meV": 0, "conduction_spin_splitting_coefficient_α_eV_Å": 0}, "ground_state": {"method": "r²SCAN+rVV10", "program": "dft", "energy_above_hull_meV_per_atom": 0, "magnetic_order": "none"}, "notes_on_the_results": {"notes": ["Without the coupling, neither edge is a threefold level that lies clear of the other bands, so no split-off energy is given."]}, "run_times": {"this_property": ["r²SCAN single point (36 atoms, 20 k-points): 21 s on 4 vCPUs (AMD EPYC).", "r²SCAN single point (36 atoms, 72 k-points): 13 s on 16 vCPUs (AMD EPYC).", "r²SCAN single point with band energies, 2 runs (36 atoms, 20 k-points): 10 s (bands at 15 k-points) and 14 s (bands at 45 k-points) on 16 vCPUs (AMD EPYC).", "r²SCAN+SOC single point with band energies (36 atoms, 20 k-points, with a search for the band edges over many further k-points): 25 s on 16 vCPUs (AMD EPYC).", "Together these used 18 vCPU-minutes."]}}